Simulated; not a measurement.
{"step": "Zr(CH3)Cl3* → ZrCl3* + CH3*", "face": "D0₂₃-ZrAl₃(110)", "about": "Part of a network of reactions for the thermal atomic layer deposition of ZrAl3 on itself. The slab was cut from the crystal at rev-vdW-DF2's lattice (a = 4.007, c = 17.296 Å), and is 8.6 Å thick, with its lowest 57% of atoms held and Al outermost. In rev-vdW-DF2 it had the lowest surface energy of 26 endings of 5 low-index faces that aren't polar, each in its smallest cell, at chemical potentials midway between those of the film's equilibria with its two neighbouring solids. In rev-vdW-DF2's tests of this slab with Cl, CO and an adatom, a finer k-mesh than the energies' moved an energy of adsorption by up to 0.03 eV (1.9%), a wider cell (where the site was the same) by 0.01 eV (0.7%), and more held layers by 0.05 eV (3.6%), where the percentages are of those energies' mean size. The film is taken to be this form of the crystal, though it may grow in another, or be amorphous.", "method": "Plane-wave PAW DFT in our DFT code. rev-vdW-DF2 made the structures and vibrations, from starts that learned potentials proposed, and r²SCAN+rVV10, optB88-vdW and RPBE are single points on those structures. optB88-vdW is close kin to rev-vdW-DF2, so their agreement shows little, and RPBE has no dispersion, so it binds large fragments too weakly. A star marks what is adsorbed. Each fragment is alone in its cell on a clean face, where a film that grows is crowded and rough. Energies are electronic, with no zero-point energy unless they say so. The slab is Al66Zr18, with its lowest 48 atoms held, in a cell of 1.47 nm² by 25 Å, with a dipole correction. Its k-mesh is 2×2 shifted for structures and 3×3 shifted for energies, which are extrapolated from a Gaussian smearing of 0.2 eV. Each energy had a search for lower electronic states. rev-vdW-DF2's also tested for a magnet, and the other methods have spin only where it found one. Wavenumbers are with the slab held still, so by the reduced mass the stretch of a bond to one of its atoms is too low, by up to about half where that atom is much the lighter. Reactants and products are each at their lowest found, and apart, from runs that aren't among those timed here. Atoms count as bonded within 1.22 times the sum of their covalent radii plus 0.1 Å, and hollows of different stacking aren't told apart.", "search": "The learned potential PET-MAD began 18 scans and 40 guesses with the bonds half made, and refined the lowest, which it also tried at 24 other places. Another learned potential climbed from 32 copies of the lowest tops. DFT tried 4 of the lowest paths, and a lower one may exist. Moves between sites and conformers are taken to be faster than the step. One calculator jumped between all these structures, which is the likely cause of any warning on its trajectory's energy.", "known_errors": ["Against 15 barriers of small molecules on Ru, Rh, Ir and NiAl, derived from measurements (three are those of functionals that match molecular beams, one of them RPBE), the mean absolute error was 0.41 eV (46% of the mean size) in rev-vdW-DF2, 0.50 (55%) in r²SCAN+rVV10, 0.35 (39%) in optB88-vdW and 0.16 (18%) in RPBE. On average rev-vdW-DF2 put the 7 from the gas 0.56 eV (77%) too low, the 5 splittings on the surface 0.29 eV (31%) too low and the 3 recombinations 0.28 eV (22%) too high. In rev-vdW-DF2, 29 differences between them of over 0.2 eV (0.87 on average) were 58% off, and 86% had the right sign. So rev-vdW-DF2 missed our pass mark (0.2 eV and 25%, with differences under 50% off and 85% right in sign). RPBE met it. Trends between faces are barely tested. No measured case had a halogen, a precursor or a large ligand, or was on Mo or a silicide.", "In all 26 whole reactions that were checked against tabulated enthalpies (of metal halides, carbonyls and RuO₄), all four methods put the way from the gaseous precursor to the film too far uphill, by a mean 1.6 to 1.9 eV a molecule (47% to 57% of the mean size). Their spread doesn't show this error, and how it's shared among the steps is unknown.", "A random 162 steps were searched again on PET-MAD alone, about three times as hard and from another seed. In rev-vdW-DF2 its top was over 0.1 eV lower (about 14% of a typical barrier) in 24, and that much higher in 11. Only 10 of the lower ones were converged saddles that lead to the products, and those were at most 0.5 eV lower.", "As a test of the program alone, VASP made r²SCAN+rVV10 single points on the same structures for 1099 steps of smaller fragments without spin. Its barriers differed from our DFT code's by a mean 0.004 eV (0.6% of their mean size), and by at most 0.03."], "outcome": "The top is a saddle that was converged on DFT's forces, with a negative curvature along its mode. DFT relaxations from its two sides gave the structures before and after it. Those could stop at 0.05 eV/Å, so either may be a shelf and no true minimum.", "top_above_the_reactants_eV": {"rev-vdW-DF2": 0.68, "r²SCAN+rVV10": 0.73, "optB88-vdW": 0.69, "RPBE": 0.51, "range": "0.22 eV, 34% of their mean size (0.05 eV without RPBE)"}, "reaction_energy_eV": {"rev-vdW-DF2": 0.48, "r²SCAN+rVV10": 0.61, "optB88-vdW": 0.46, "RPBE": 0.27, "range": "0.34 eV, 75% of their mean size (0.15 eV without RPBE)", "signs": "agree"}, "rates": {"about": "By transition-state theory, at kT/h over the highest in free energy of the top and the two sides, with no tunnelling, diffusion or count of equivalent paths. Where two fragments meet, a constant is per site, and is to be multiplied by both coverages. The adsorbate's atoms vibrate harmonically on a rigid slab, with imaginary modes and those under 50 cm⁻¹ raised to that, which understates the entropy of what is loosely bound.", "°C": [200, 300, 400], "forward": {"rev-vdW-DF2_zero_point_change_to_the_top_eV": -0.04, "rev-vdW-DF2_prefactor_over_the_top_at_300_°C_per_s": "9.2e+13", "log10_rate_constant_per_s": {"rev-vdW-DF2": [7.1, 8.3, 9.2], "r²SCAN+rVV10": [6.6, 7.9, 8.9], "optB88-vdW": [7.0, 8.3, 9.2], "RPBE": [8.9, 9.9, 10.5], "range": [2.3, 2.0, 1.6], "range_without_RPBE": [0.5, 0.4, 0.3]}}, "backward": {"rev-vdW-DF2_zero_point_change_to_the_top_eV": -0.03, "rev-vdW-DF2_prefactor_over_the_top_at_300_°C_per_s": "3.6e+12", "log10_rate_constant_per_s": {"rev-vdW-DF2": [10.7, 11.1, 11.3], "r²SCAN+rVV10": [11.6, 11.8, 11.9], "optB88-vdW": [10.4, 10.8, 11.1], "RPBE": [10.3, 10.7, 11.0], "range": [1.3, 1.1, 0.9], "range_without_RPBE": [1.2, 1.0, 0.8]}}}, "in_rev-vdW-DF2": {"apart": {"Zr(CH3)Cl3*": "Zr to 4 Al and 1 Zr; C to 1 Al; Cl to 1 Al (×3)", "ZrCl3*": "Zr to 4 Al and 1 Zr; Cl to 1 Al (×3)", "CH3*": "C to 1 Al"}, "along_the_path": {"before": {"eV_against_the_top_on_the_structures_mesh": -0.67, "parting_Zr1–C2_Å": 2.46, "bonded": "Zr to 4 Al and 1 Zr; C to 1 Al; Cl to 1 Al (×3)"}, "top": {"eV_against_the_top_on_the_structures_mesh": 0.0, "parting_Zr1–C2_Å": 4.02, "bonded": "Zr to 4 Al and 1 Zr; C to 2 Al; Cl to 1 Al (×2)"}, "after": {"eV_against_the_top_on_the_structures_mesh": -0.01, "parting_Zr1–C2_Å": 4.13, "bonded": "Zr to 4 Al and 1 Zr; C to 2 Al; Cl to 1 Al (×2)"}}, "at_the_top": {"bonds_to_the_slab_Å": {"Zr1–Zr(s)": [3.03], "Zr1–Al(s)": [3.06, 3.17, 3.17, 3.36], "C2–Al(s)": [2.19, 2.25], "Cl6–Al(s)": [2.55], "Cl7–Al(s)": [2.51]}, "own_bonds_Å": {"C2–H3": 1.1, "C2–H4": 1.11, "C2–H5": 1.11, "Zr1–Cl6": 2.44, "Zr1–Cl7": 2.48, "Zr1–Cl8": 2.38}, "bader_charge_e": -1.4, "bader_charges_e": {"Zr1": 1.51, "C2": -0.9, "H3": 0.03, "H4": 0.03, "H5": 0.02, "Cl6": -0.72, "Cl7": -0.74, "Cl8": -0.63}, "work_function_eV": {"clean": 4.21, "with_it": 4.2}, "d_band_centre_of_the_bonded_atoms_when_clean_eV": 1.24, "largest_move_of_a_slab_atom_Å": 0.2, "wavenumbers_cm-1": "23 44 51 59 68 76 94 109 122 135 147 171 285 312 336 353 386 631 1176 1355 1363 2862 2912 3010", "structure_Å": "Zr1 0.00 0.00 1.62; C2 4.02 0.17 1.70; H3 4.88 -0.47 1.94; H4 3.17 -0.18 2.32; H5 4.17 1.17 2.15; Cl6 -2.34 0.18 2.28; Cl7 0.66 -2.20 2.54; Cl8 1.07 1.86 2.64; Zr(s) 0.32 -0.15 -1.40; Al(s) 2.88 -0.63 0.01; Al(s) 0.88 -2.62 0.07; Al(s) -2.38 0.41 -0.26; Al(s) -0.27 2.49 -0.31; Al(s) 4.80 1.38 -0.02"}}, "doubts": ["Some of these results are doubtful; see the notes after them."], "notes_on_the_results": {"doubts": ["On a rigid slab the saddle has no imaginary mode, so its lowest one is left out of the rates."]}, "run_times": ["a search for a fragment's poses with the learned potential PET-MAD (92 atoms): 1,022 s on 16 vCPUs (Intel Xeon).", "a search for a step's saddles with the learned potential PET-MAD (92 atoms): 2,248 s on 16 vCPUs (Intel Xeon).", "rev-vdW-DF2 search for a saddle and its ends in our DFT code, with the learned potential PET-MAD choosing the steps, 2 runs (92 atoms): 574 to 663 s each on 16 vCPUs (AMD EPYC, Intel Xeon).", "rev-vdW-DF2 relaxation of a slab in our DFT code (84 atoms): 34 s on 16 vCPUs (Intel Xeon).", "rev-vdW-DF2 single point on a slab in our DFT code, with a search for lower electronic states, 3 runs (84 to 92 atoms): 63 to 344 s each on 16 vCPUs (AMD EPYC, Intel Xeon).", "r²SCAN+rVV10 single point on a slab in our DFT code, with a search for lower electronic states, 2 runs (84 to 92 atoms): 99 to 130 s each on 16 vCPUs (AMD EPYC).", "optB88-vdW single point on a slab in our DFT code, with a search for lower electronic states, 2 runs (84 to 92 atoms): 56 to 122 s each on 16 vCPUs (AMD EPYC, Intel Xeon).", "RPBE single point on a slab in our DFT code, with a search for lower electronic states, 2 runs (84 to 92 atoms): 31 to 59 s each on 16 vCPUs (AMD EPYC, Intel Xeon).", "searches for saddles and their ends with a learned potential, and not DFT (92 atoms): 41 s on one shared H100.", "rev-vdW-DF2 force constants of an adsorbate by finite differences in our DFT code, 2 runs (92 atoms): 298 to 553 s each on 16 vCPUs (AMD EPYC, Intel Xeon)."]}